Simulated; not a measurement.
{"formula": "Y2Si3O3N4", "space_group": "P-42_1m", "property": "large polarons", "method": {"name": "r²SCAN, by Fröhlich's model and Feynman's solution of it, from the band masses, the Born charges and the vibrations at Γ", "program": "dft", "known_error": "In our tests on six simple semiconductors and halides, the electrons' coupling lay within 20% of the value that follows from measurements in five (listed by Devreese, arXiv:cond-mat/0004497) and was half of it in CuCl (whose measured phonon we took from memory), and holes, edges of d or f bands and compounds of Pb, Bi or Po weren't tested."}, "notes": ["Masses are in electron masses, at the polar phonons' energy from each band edge, and α is the Fröhlich coupling. The model leaves out short-range forces, which can trap a carrier whatever its α.", "The remaining notes are on the crystal's structure and ground state.", "The gap in r²SCAN is typically 20 to 30% too narrow, by our tests."], "structure": {"cell": {"a": 7.591, "c": 4.903}, "sites": [["Y", "4e", 0.1702, 0.6702, 0.4965], ["Si", "2a", 0, 0, 0], ["Si", "4e", 0.3551, 0.8551, 0.0549], ["O", "2c", 0, 0.5, 0.8165], ["O", "4e", 0.3688, 0.8688, 0.7218], ["N", "8f", 0.0766, 0.1677, 0.7928]], "relaxed_in": "r²SCAN", "starting_structure": "a calculated one from the Materials Project"}, "values": {"electron_frohlich_coupling": 2.06, "electron_polaron_binding_meV": 141, "electron_polaron_mass_m_e": 1.1, "hole_frohlich_coupling": 3.3, "hole_polaron_binding_meV": 229, "hole_polaron_mass_m_e": 3.7, "mean_longitudinal_polar_phonon_meV": 67}, "ground_state": {"method": "r²SCAN", "program": "dft", "energy_above_hull_meV_per_atom": 26, "magnetic_order": "none"}, "notes_on_the_results": {"notes": ["ε∞ is 4.18 and ε₀ is 13.1, and 1/ε∞ − 1/ε₀, as a mean over directions, is 0.162. The longitudinal polar modes that screen most lie between 25 and 132 meV. One mean stands for them only roughly.", "Electrons, at Γ: the conductivity mass is 0.72, and α uses ⟨√m⟩² = 0.72. Summed over the polar modes, α is 2.06, and with a mean phonon of 67 meV the length √(ħ/2mω) is 8.9 Å. The polaron is bound by 141 meV, and its mass is 1.1.", "Holes, at Z: the conductivity mass is 1.7, and α uses ⟨√m⟩² = 1.8. Summed over the polar modes, α is 3.30, and with a mean phonon of 66 meV the length √(ħ/2mω) is 5.6 Å. The polaron is bound by 229 meV, and its mass is 3.7. So heavy a carrier, with so short a length, may really be a small polaron, which this model doesn't describe."]}, "run_times": {"this_property": ["r²SCAN DFPT Γ-point phonons, permittivity and Born charges with their ground state (24 atoms, 45 k-points, further k-points of its own for the field's response): 88 s on 16 vCPUs (Intel Xeon Platinum 8259CL).", "r²SCAN single point with band energies (24 atoms, 45 k-points, bands at 49 k-points): 3 s on one H100 GPU.", "r²SCAN single point with band energies (24 atoms, 45 k-points, bands at 49 k-points): 13 s on 16 vCPUs (Intel Xeon).", "Together these used 27 vCPU-minutes and 3 s of an H100."]}}